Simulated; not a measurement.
{"formula": "VRe", "space_group": "Pm-3m", "property": "plasma frequency and Fermi velocity", "method": {"name": "r²SCAN", "program": "The DFT code and BoltzTraP2 26.3.1", "known_error": "In our tests on 28 metals, its plasma frequencies missed the measured ones by 13% in the median and were mostly too high, most of all in the magnets Fe and FeSn, at 1.7 and 2.6 times the measured."}, "notes": ["BoltzTraP2 interpolated the bands from 1496 irreducible k-points. The sums over the Fermi surface are at 300 K, without spin–orbit coupling. The plasma frequency is Drude's, unscreened. All electrons are taken to have one mean free path λ, which isn't calculated. Correlations that make electrons heavier are left out."], "values": {"plasma_frequency_eV": 5.36, "rms_fermi_velocity_1e5_m_per_s": 5.66, "resistivity_times_mean_free_path_1e-16_ohm_m2": 10.6}, "structure": {"cell": {"a": 3.021}, "sites": [["V", "1a", 0, 0, 0], ["Re", "1b", 0.5, 0.5, 0.5]], "relaxed_in": "r²SCAN", "starting_structure": "a calculated one from the Open Quantum Materials Database"}, "ground_state": {"method": "r²SCAN", "program": "dft", "energy_above_hull_meV_per_atom": 0, "magnetic_order": "none"}, "notes_on_the_results": {"notes": ["On their own k-mesh, these sums have 0.47 states per eV and atom at the Fermi level."]}, "run_times": {"this_property": ["r²SCAN single point with band energies, 7 runs (2 atoms, 1,458 k-points): from 3 s (bands at 240 k-points) to 8 s (bands at 320 k-points) on 4 vCPUs, summing to 40 s.", "BoltzTraP2, band interpolation and Boltzmann transport, 4 runs (2 atoms, 5 bands): from 7 s (110 irreducible k-points) to 31 s (1,496 irreducible k-points) on 4 vCPUs (AMD EPYC), summing to 60 s.", "Together these used 6.7 vCPU-minutes."]}}